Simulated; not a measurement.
{"fragment": "Mo(NH2)I2", "formula": "MoH2NI2", "face": "β-Mo₂N(001)", "about": "Part of a network of reactions for the thermal atomic layer deposition of Mo2N on itself. The slab was cut from the crystal at rev-vdW-DF2's lattice (a = 4.244, c = 7.987 Å), and is 10.3 Å thick, with its lowest 67% of atoms held and Mo and N outermost. In rev-vdW-DF2 it had the lowest surface energy of 12 endings with the film's own formula, of 8 low-index faces that aren't polar, each in its smallest cell. In rev-vdW-DF2's tests of this slab with Cl, CO and an adatom, a finer k-mesh than the energies' moved an energy of adsorption by up to 0.03 eV (1.3%), a wider cell (where the site was the same) by 0.01 eV (0.4%), and more held layers by 0.01 eV (0.6%), where the percentages are of those energies' mean size. In rev-vdW-DF2 3.5% of the bulk crystal's phonon modes are imaginary, down to 125i cm⁻¹, so it may distort, though this slab didn't. By that functional's static energies this ending would take up more N wherever the film is stable, so a lone fragment here binds to a face that would probably be partly covered. Vibrations are taken on a rigid slab, so by the reduced mass the stretch of a bond to one of its N, other than H's, can be a quarter or more too low. The film is taken to be this form of the crystal, though it may grow in another, or be amorphous.", "method": "Plane-wave PAW DFT. rev-vdW-DF2 made the structures and vibrations, from starts that learned potentials proposed, and r²SCAN+rVV10, optB88-vdW and RPBE are single points on those structures. optB88-vdW is close kin to rev-vdW-DF2, so their agreement shows little, and RPBE has no dispersion, so it binds large fragments too weakly. A star marks what is adsorbed. Each fragment is alone in its cell on a clean face, where a film that grows is crowded and rough. Energies are electronic, with no zero-point energy unless they say so. The slab is Mo72N36, with its lowest 72 atoms held, in a cell of 1.08 nm² by 25 Å, with a dipole correction. Its k-mesh is 2×2 shifted for structures and 3×3 shifted for energies, which are extrapolated from a Gaussian smearing of 0.2 eV. Each energy had a search for lower electronic states. rev-vdW-DF2's also tested for a magnet, and the other methods have spin only where it found one. Free molecules and solids were relaxed in rev-vdW-DF2 too, in cells and meshes of their own, and each method has one cutoff for them and the slab. Atoms count as bonded within 1.22 times the sum of their covalent radii plus 0.1 Å, and hollows of different stacking aren't told apart. Wavenumbers are with the slab held still, so by the reduced mass the stretch of a bond to one of its atoms is too low, by up to about half where that atom is much the lighter.", "search": "The learned potential PET-MAD relaxed 112 starts, which were made by docking it at random sites. It then tried 64 changes to the lowest. Another learned potential relaxed 144 more starts. DFT relaxed 5 of the proposed structures.", "known_errors": ["Against 9 binding energies of H, O and small molecules on Ru, Rh and Ir, derived from measurements, the mean absolute error was 0.33 eV (29% of the mean size) in rev-vdW-DF2, 0.49 (43%) in r²SCAN+rVV10, 0.33 (29%) in optB88-vdW and 0.29 (25%) in RPBE. In rev-vdW-DF2, all of them were too strong. RPBE's error is mostly that of NH₃ and two alkanes, which it binds too weakly or not at all. In rev-vdW-DF2, 7 differences between them of over 0.2 eV (0.61 on average) were 25% off, and 100% had the right sign. So rev-vdW-DF2 missed our pass mark (0.2 eV and 25%, with differences under 50% off and 85% right in sign). Trends between faces are barely tested. No measured case had a halogen, a precursor or a large ligand, or was on Mo or a compound.", "In all 26 whole reactions that were checked against tabulated enthalpies (of metal halides, carbonyls and RuO₄), all four methods put the way from the gaseous precursor to the film too far uphill, by a mean 1.6 to 1.9 eV a molecule (47% to 57% of the mean size). Their spread doesn't show this error, and how it's shared among the steps is unknown.", "A random 75 early fragments were searched again, about three times as hard and from another seed. In rev-vdW-DF2 that found a state over 0.1 eV lower (3% of a mean formation energy) in 6 of them, by at most 0.8 eV. The larger ones among them had had about 50 to 65 starts on PET-MAD, where later ones have 112."], "first_starts_that_became_something_else_on_PET-MAD": {"Mo(NH2)I* + I*": 61, "Mo(NH2)* + 2 I*": 5}, "formation_energy_eV": {"reaction": "Mo(solid) + 2 HI(g) + NH3(g) → Mo(NH2)I2* + 1.5 H2(g)", "rev-vdW-DF2": -4.52, "r²SCAN+rVV10": -4.99, "optB88-vdW": -4.73, "RPBE": -2.73, "range": "2.26 eV, 53% of their mean size (0.47 eV without RPBE)", "signs": "agree"}, "in_rev-vdW-DF2": {"bonded": "Mo to 3 Mo and 1 N; I to 2 Mo; I to 1 Mo; N to 1 Mo", "bonds_to_the_slab_Å": {"Mo1–N(s)": [2.1], "Mo1–Mo(s)": [2.24, 2.93, 3.03], "I2–Mo(s)": [2.91, 2.97], "I3–Mo(s)": [2.92], "N4–Mo(s)": [2.15]}, "own_bonds_Å": {"Mo1–I2": 2.87, "Mo1–I3": 3.0, "Mo1–N4": 2.16, "N4–H5": 1.02, "N4–H6": 1.02}, "bader_charge_e": -0.61, "bader_charges_e": {"Mo1": 0.75, "I2": -0.41, "I3": -0.47, "N4": -1.19, "H5": 0.35, "H6": 0.36}, "work_function_eV": {"clean": 4.15, "with_it": 4.15}, "d_band_centre_of_the_bonded_atoms_when_clean_eV": -0.32, "largest_move_of_a_slab_atom_Å": 0.3, "wavenumbers_cm-1": "43 59 66 77 93 97 135 177 216 244 404 478 604 704 768 1490 3340 3421", "poses_and_their_eV_above_it_on_the_structures_mesh": [["Mo to 3 Mo and 1 N; I to 2 Mo; I to 1 Mo; N to 1 Mo", 0.0], ["Mo to 5 Mo; I to 1 Mo (×2); N to 1 Mo", 0.41], ["Mo to 5 Mo; I to 1 Mo (×2); N to 1 Mo", 0.49], ["Mo to 4 Mo; I to 2 Mo; I to 1 Mo; N to 1 Mo", 0.55], ["Mo to 4 Mo and 1 N; I to 2 Mo (×2); N to 1 Mo", 0.55]], "structure_Å": "Mo1 0.00 0.00 1.51; I2 -2.72 -0.71 2.13; I3 -0.43 2.79 2.54; N4 2.04 0.58 1.91; H5 2.58 -0.18 2.35; H6 2.16 1.42 2.48; Mo(s) -0.72 0.85 -0.43; N(s) 1.05 -0.98 -0.03; Mo(s) 2.38 0.77 -0.20; Mo(s) -0.65 -2.27 -0.21; Mo(s) -3.58 -2.20 -0.29; Mo(s) -3.68 0.66 -0.25; Mo(s) -0.59 3.75 -0.22"}, "doubts": ["Some of these results are doubtful; see the notes after them."], "notes_on_the_results": {"doubts": ["It had the program's warning on its electronic state: density in vacuum."]}, "run_times": ["a search for a fragment's poses with the learned potential PET-MAD (114 atoms): 541 s on 16 vCPUs (Intel Xeon).", "relaxations with a learned potential, and not DFT (114 atoms): 32 s on one shared H100.", "rev-vdW-DF2 relaxation of a slab, 6 runs (108 to 114 atoms): 56 to 2,052 s each on 16 vCPUs (AMD EPYC, Intel Xeon).", "rev-vdW-DF2 single point on a slab, with a search for lower electronic states, 3 runs (108 to 114 atoms): 35 to 883 s each on 16 vCPUs (AMD EPYC, Intel Xeon).", "r²SCAN+rVV10 single point on a slab, with a search for lower electronic states, 2 runs (108 to 114 atoms): 263 to 332 s each on 16 vCPUs (AMD EPYC, Intel Xeon).", "optB88-vdW single point on a slab, with a search for lower electronic states, 2 runs (108 to 114 atoms): 97 to 247 s each on 16 vCPUs (AMD EPYC, Intel Xeon).", "RPBE single point on a slab, with a search for lower electronic states, 2 runs (108 to 114 atoms): 128 to 180 s each on 16 vCPUs (Intel Xeon).", "rev-vdW-DF2 force constants of an adsorbate by finite differences in the DFT code (114 atoms): 742 s on 16 vCPUs (Intel Xeon)."]}